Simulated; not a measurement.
{"formula": "CoPt6Cu", "space_group": "Fm-3m", "property": "optical response and colour of a metal", "method": {"name": "r²SCAN", "program": "dft", "known_error": "In our tests on 21 metals, its reflectance near 633 nm missed the measured one by 4 percentage points in the median, but by 19 to 28 in copper, TiN and AuAl₂, and in an earlier test by 38 in VN."}, "notes": ["The spectrum is that of independent particles, without local fields or spin–orbit coupling. The free electrons' damping isn't calculated, but taken as 0.1 eV. The transitions between bands are smeared by 0.1 eV, and their lifetimes, which would smooth peaks and dips, are left out.", "A reflectance is a flat surface's at normal incidence, and the colour is that of its mirror reflection in daylight. They and ε are means over polarisations. The film is free-standing and has that mean ε, and the sunlight is AM1.5G. The sphere is far smaller than the wavelength, and a value for a range is a mean over photon energy.", "These are the figures of the magnetic order that is given, and can change much with that order. The plasma energy and colour can be far off if the moments are false.", "The lowest plasmon is taken as the first energy at which ε₁ rises through zero with an ε₂ under 2, or under 5 if that zero is sharp.", "The remaining notes are on the crystal's structure and ground state.", "r²SCAN puts the magnetic metals Cr, Fe and Co too low in energy beside many of their compounds, so one that has been made can seem unstable, most of all where that element is among its competing phases.", "r²SCAN can give a metal moments that are too large, or that the real one lacks, and can choose the wrong order."], "caution": "The crystal's structure or ground state is in some doubt; see the notes after the results.", "structure": {"cell": {"a": 7.733}, "sites": [["Co", "4a", 0, 0, 0], ["Pt", "24d", 0, 0.25, 0.25], ["Cu", "4b", 0.5, 0.5, 0.5]], "relaxed_in": "r²SCAN", "starting_structure": "a calculated one, made by putting other elements into a structure from the Materials Project or the Crystallography Open Database and relaxing it with the learned potential PET-OMat"}, "values": {"unscreened_plasma_energy_of_free_electrons_eV": 5.74, "lowest_plasmon_eV": null, "interband_onset_eV": null, "reflectance_percent": {"450 nm": 67, "550 nm": 70, "633 nm": 73, "650 nm": 74}, "permittivity_at_633_nm": {"ε1": -19, "ε2": 23}, "interband_ε2": {"0.5 eV": 95, "0.75 eV": 114, "1 eV": 80, "1.25 eV": 49, "1.5 eV": 32, "2 eV": 22, "3 eV": 12, "5 eV": 4.9}, "plasmonic_quality_−ε1/ε2_at_633_nm": 0.81, "colour_CIELAB": {"L*": 87, "a*": 1, "b*": 3, "C*": 3}, "sunlight_absorbed_by_an_opaque_piece_percent": 25, "daylight_through_a_10_nm_film_percent": 18, "absorption_of_a_small_sphere_in_water_um2_per_um3": {"400 to 700 nm": 13, "700 to 1350 nm": 2.3}, "mean_interband_ε2_from_800_to_2500_nm": 74}, "ground_state": {"method": "r²SCAN", "program": "dft", "energy_above_hull_meV_per_atom": 9, "magnetic_order": "ferromagnetic"}, "notes_on_the_results": {"notes": ["The mean ε₁ first rises through zero at 6.23 eV, but with an ε₂ of 4.0 that is too damped to count as a plasmon. With such a loss a zero counts only if its width is under a fifth of its energy, and this one's width is more than that energy. The mean ε has no plasmon up to 24 eV.", "The mean ε₂ of the transitions between bands is already over 1 at 0.3 eV, the lowest energy that is looked at, so no onset is given.", "The absorption of a small sphere of it in water has no strong, clear peak between 0.5 and 5 eV, but rises to 107 μm² per μm³ by 5 eV. The sphere's plasmon needs ε₁ near −3.5 and a small ε₂.", "The remaining notes are on the crystal's structure and ground state.", "The crystal lies 9 meV per atom above another structure of this formula, one from Alexandria in space group P4/mmm.", "Spin–orbit coupling takes the ground state's density of states at the Fermi level from 0.84 to 1.10 per eV per atom. So large a change may come from a sharp peak, and is then unreliable."]}, "run_times": {"this_property": ["r²SCAN single point with independent-particle optics (8 atoms, 1,024 k-points, 147 bands, k·p interpolation between the k-points, spin-polarised): 2.6 min on 4 vCPUs (AMD EPYC)."]}}